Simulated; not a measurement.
{"formula": "SrLaMgNbO6", "space_group": "I-4", "property": "dielectric response", "method": {"name": "r²SCAN perturbation theory, at 0 K", "program": "dft"}, "notes": ["The indices and the reflectance, at normal incidence, hold well below the gap and above the vibrations, and the polarisability is by Clausius and Mossotti's relation. A single permittivity is a mean over directions, and the single index and the reflectance follow from the mean electronic permittivity. The principal indices are listed lowest first, and the birefringence is their spread.", "Tensors have x along a and y in the plane of a and b, and a Born tensor is that of the atom at its site's listed position, with a row for each direction of the field. An element's sites are numbered in the structure's order.", "The listed frequencies are harmonic, at Γ and transverse, with each degenerate set given once, and a negative one is imaginary. Stability away from Γ wasn't calculated.", "The remaining notes are on the crystal's structure and ground state.", "In a wide-gap oxide of Ti, V, Nb, Ta, Mo or W, the gap in r²SCAN is typically 0 to 15% below the measured edge of absorption, by our tests."], "caution": "Some of these results are doubtful; see the notes after them.", "values": {"static_permittivity": null, "electronic_permittivity": 4.4, "ionic_permittivity": null, "refractive_index": 2.1, "principal_refractive_indices": [2.083, 2.083, 2.126], "birefringence": 0.043, "reflectance_below_the_gap": 0.125, "electronic_polarisability_Å3_per_formula_unit": 16.0, "static_permittivity_tensor": null, "electronic_permittivity_tensor": [[4.34, 0, 0], [0, 4.34, 0], [0, 0, 4.52]], "born_charges_e": [{"site": "Sr", "mean": 2.52, "tensor": [[2.41, -0.07, 0], [0.07, 2.41, 0], [0, 0, 2.73]]}, {"site": "La", "mean": 4.32, "tensor": [[4.06, -0.29, 0], [0.29, 4.06, 0], [0, 0, 4.82]]}, {"site": "Mg", "mean": 2.55, "tensor": [[2.54, 0.17, 0], [-0.17, 2.54, 0], [0, 0, 2.59]]}, {"site": "Nb", "mean": 6.02, "tensor": [[6.06, 0.36, 0], [-0.36, 6.06, 0], [0, 0, 5.93]]}, {"site": "O1", "mean": -2.52, "tensor": [[-1.81, -0.1, 0], [0.07, -2.28, 0], [0, 0, -3.46]]}, {"site": "O2", "mean": -2.59, "tensor": [[-2.18, 0.64, -0.11], [0.64, -3.3, -0.42], [-0.11, -0.39, -2.29]]}], "infrared_active_frequencies_cm-1": [-85, 128, 139, 143, 171, 241, 300, 316, 369, 392, 423, 430, 548, 574, 610], "permittivity_that_each_adds": null, "other_optical_frequencies_cm-1": [254, 321, 562, 783], "highest_polar_longitudinal_frequency_cm-1": 737}, "structure": {"cell": {"a": 5.595, "c": 8.054}, "sites": [["Sr", "2a", 0, 0, 0], ["La", "2b", 0, 0, 0.5], ["Mg", "2c", 0, 0.5, 0.25], ["Nb", "2d", 0, 0.5, 0.75], ["O", "4f", 0, 0.5, 0.5041], ["O", "8g", 0.1883, 0.1996, 0.7405]], "relaxed_in": "r²SCAN", "starting_structure": "a calculated one from the Alexandria database"}, "ground_state": {"method": "r²SCAN", "program": "dft", "energy_above_hull_meV_per_atom": 1, "magnetic_order": "none"}, "notes_on_the_results": {"notes": ["The static permittivity is too unsure to count as a result. A vibration at Γ is imaginary, at 85i cm⁻¹, so in r²SCAN the crystal would distort, unless zero-point motion or heat holds it. The ions' response holds only at a minimum. From the electrons and the real vibrations alone, the static permittivity would be 31.4 in the plane of a and b and 23.1 along c, with a mean of 28.6. That leaves out a polar vibration that came out imaginary or at zero, so a real crystal's value may be far higher for a field along that vibration's dipole.", "The lowest optical vibration's kinetic energy is 85% O and 12% La, and the highest one's 100% O.", "By site, the lowest vibration's kinetic energy is 51% O1, 34% O2 and 12% La."], "on_the_method": {"known_error": "In our tests against measurements, in r²SCAN, electronic permittivities under 5, in transition metals' compounds, were typically 10% off (4 crystals)."}}, "run_times": {"this_property": ["r²SCAN DFPT Γ-point phonons, permittivity and Born charges with their ground state (10 atoms, 4×4×4 k-mesh, further k-points of its own for the field's response): 21 s on 16 vCPUs (AMD EPYC)."]}}